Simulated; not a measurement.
{"series": "Exchange of hydroxide, oxide or water for HF, to give Ti(IV) with 4 × fluoride, at a net charge of q", "what_changes": "the net charge q, by protons", "about": "These values are gathered from the members' own records, and the series may have further members that aren't given here. A pair of members is compared in the methods that have both. The methods disagree on it if two put it in opposite orders, each by more than any stated margin, and it's otherwise too close to tell if one is within that margin. Signs are counted likewise. A percentage is null where the mean size is within the margin. Agreement between methods doesn't show that they're right.", "quantities": [{"quantity": "log₁₀ K of exchange, with 12 outer waters", "methods_and_checks": ["Single points in def2-TZVPD and SMD water, with any CCSD(T) in a local approximation (DLPNO) and near its basis limit, on B3LYP-D4's structures and vibrations of the lowest forms that a learned potential proposed, at 25 °C. Any CCSD(T) has ωB97M-V's outer waters. All methods share their arrangements, which scatter by about 6 kJ/mol a solute, so small differences between members may be chance. We found too few measured constants of this sort to check it. As a rough guide, this is the check of our binding constants. Against 553 binding constants that were measured, or follow from measured constants, ωB97M-V's values with 12 outer waters were 2.5 powers of ten off on average (50% of their mean size), with a mean error of +1.8.", "The local approximation can err more for a metal's oxo ions than for other species. On seven such reactions it was within 0.04 eV of canonical CCSD(T) for four, and off by 1.0, 2.2 and 2.3 powers of ten for the rest, the last being for HMnO₄'s pKa with no outer waters, which it puts at −2.0 against the canonical −4.3 (about 50% off)."], "members": [{"member": "q = 0", "note": "[TiF₃(OH)(H₂O)₂] + HF ⇌ [TiF₄(H₂O)₂] + H₂O.", "ωB97M-V": 5.3, "PBE0-D3(BJ)": 4.8, "r²SCAN-D4": 3.9, "CCSD(T)": 5.0}, {"member": "q = −2", "note": "[TiOF₃(OH)]²⁻ + HF ⇌ [TiOF₄]²⁻ + H₂O.", "ωB97M-V": 6.0, "PBE0-D3(BJ)": 5.5, "r²SCAN-D4": 4.4, "CCSD(T)": 5.5}], "agreement": {"margin": 0.5, "all methods": {"on_each_member's_sign": {"agree": 2, "disagree": 0}, "on_each_pair's_order": {"agree": 0, "disagree": 0, "too_close_to_tell": 1}}, "PBE0-D3(BJ) against ωB97M-V": {"on_each_member's_sign": {"agree": 2, "disagree": 0}, "on_each_pair's_order": {"agree": 1, "disagree": 0}, "mean_difference": -0.5, "mean_absolute_difference_as_percent_of_the_mean_size": 8.8, "mean_absolute_difference_in_changes_between_members_as_percent_of_their_mean_size": 0.0}, "r²SCAN-D4 against ωB97M-V": {"on_each_member's_sign": {"agree": 2, "disagree": 0}, "on_each_pair's_order": {"agree": 0, "disagree": 0, "too_close_to_tell": 1}, "mean_difference": -1.5, "mean_absolute_difference_as_percent_of_the_mean_size": 26.5, "mean_absolute_difference_in_changes_between_members_as_percent_of_their_mean_size": 28.6}, "CCSD(T) against ωB97M-V": {"on_each_member's_sign": {"agree": 2, "disagree": 0}, "on_each_pair's_order": {"agree": 0, "disagree": 0, "too_close_to_tell": 1}, "mean_difference": -0.4, "mean_absolute_difference_as_percent_of_the_mean_size": 7.1, "mean_absolute_difference_in_changes_between_members_as_percent_of_their_mean_size": 28.6}}}, {"quantity": "log₁₀ K of exchange, with no outer waters", "methods_and_checks": ["Single points in def2-TZVPD and SMD water, with any CCSD(T) in a local approximation (DLPNO) and near its basis limit, on B3LYP-D4's structures and vibrations of the lowest forms that a learned potential proposed, at 25 °C. Each species' form was chosen by ωB97M-V, allowing for outer waters, and so needn't be its lowest without them, or in another method. We found too few measured constants of this sort to check it. As a rough guide, this is the check of our binding constants. Against 553 binding constants that were measured, or follow from measured constants, ωB97M-V's values with no outer waters were 9.3 powers of ten off on average (185% of their mean size), with a mean error of +9.3.", "The local approximation can err more for a metal's oxo ions than for other species. On seven such reactions it was within 0.04 eV of canonical CCSD(T) for four, and off by 1.0, 2.2 and 2.3 powers of ten for the rest, the last being for HMnO₄'s pKa with no outer waters, which it puts at −2.0 against the canonical −4.3 (about 50% off)."], "members": [{"member": "q = 0", "note": "[TiF₃(OH)(H₂O)₂] + HF ⇌ [TiF₄(H₂O)₂] + H₂O.", "ωB97M-V": 7.1, "PBE0-D3(BJ)": 7.0, "r²SCAN-D4": 7.7, "LC-ωPBE-D3(BJ)": 7.7, "CCSD(T)": 6.8}, {"member": "q = −2", "note": "[TiOF₃(OH)]²⁻ + HF ⇌ [TiOF₄]²⁻ + H₂O.", "ωB97M-V": 11.2, "PBE0-D3(BJ)": 11.1, "r²SCAN-D4": 11.5, "LC-ωPBE-D3(BJ)": 11.7, "CCSD(T)": 10.6}], "agreement": {"margin": 0.5, "all methods": {"on_each_member's_sign": {"agree": 2, "disagree": 0}, "on_each_pair's_order": {"agree": 1, "disagree": 0}}, "PBE0-D3(BJ) against ωB97M-V": {"on_each_member's_sign": {"agree": 2, "disagree": 0}, "on_each_pair's_order": {"agree": 1, "disagree": 0}, "mean_difference": -0.1, "mean_absolute_difference_as_percent_of_the_mean_size": 1.1, "mean_absolute_difference_in_changes_between_members_as_percent_of_their_mean_size": 0.0}, "r²SCAN-D4 against ωB97M-V": {"on_each_member's_sign": {"agree": 2, "disagree": 0}, "on_each_pair's_order": {"agree": 1, "disagree": 0}, "mean_difference": 0.45, "mean_absolute_difference_as_percent_of_the_mean_size": 4.9, "mean_absolute_difference_in_changes_between_members_as_percent_of_their_mean_size": 7.3}, "LC-ωPBE-D3(BJ) against ωB97M-V": {"on_each_member's_sign": {"agree": 2, "disagree": 0}, "on_each_pair's_order": {"agree": 1, "disagree": 0}, "mean_difference": 0.55, "mean_absolute_difference_as_percent_of_the_mean_size": 6.0, "mean_absolute_difference_in_changes_between_members_as_percent_of_their_mean_size": 2.4}, "CCSD(T) against ωB97M-V": {"on_each_member's_sign": {"agree": 2, "disagree": 0}, "on_each_pair's_order": {"agree": 1, "disagree": 0}, "mean_difference": -0.45, "mean_absolute_difference_as_percent_of_the_mean_size": 4.9, "mean_absolute_difference_in_changes_between_members_as_percent_of_their_mean_size": 7.3}}}, {"quantity": "the product's shortest bond from the centre to that ligand, in Å", "methods_and_checks": ["B3LYP-D4 in C-PCM water, with no outer waters. Each species' form was chosen by ωB97M-V, allowing for outer waters, and so needn't be its lowest without them, or in another method."], "members": [{"member": "q = 0", "note": "In [TiF₄(H₂O)₂].", "B3LYP-D4": 1.796}, {"member": "q = −2", "note": "In [TiOF₄]²⁻.", "B3LYP-D4": 1.914}]}]}